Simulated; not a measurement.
{"formula": "NbWMo2", "space_group": "P4/mmm", "property": "electric field gradients and quadrupole couplings", "method": {"name": "r²SCAN", "program": "dft", "known_error": "In our tests on 74 crystals, 83 quadrupole couplings of various elements lay typically 10% from the measured ones, and within 25% four times in five, though small ones can be far off."}, "notes": ["The gradients are for atoms at rest. Vzz is the tensor's principal value of largest size. A coupling is the size of eQVzz/h, for the isotope's tabulated quadrupole moment Q (Stone, IAEA, INDC(NDS)-0833, 2021).", "Spin–orbit coupling is left out, which can move the gradients at and beside W. In our tests it moved some heavy elements' by next to nothing, and Bi's in Bi₂Se₃ by over half.", "We haven't compared a gradient at W with measurement, so the known error doesn't cover it."], "caution": "Some of these results are doubtful; see the notes after them.", "values": {"sites": {"Nb": {"Vzz_1e21_V_per_m2": 1.81, "asymmetry": 0.0, "Vzz_axis": "along c", "isotope": "93Nb", "quadrupole_coupling_size_MHz": 14.0, "highest_NQR_line_MHz": 2.33}, "W": {"Vzz_1e21_V_per_m2": -5.98, "asymmetry": 0.0}, "Mo": {"Vzz_1e21_V_per_m2": 0.34, "asymmetry": 0.0, "isotope": "95Mo", "quadrupole_coupling_size_MHz": 0.182, "highest_NQR_line_MHz": 0.055}}}, "structure": {"cell": {"a": 3.186, "c": 6.387}, "sites": [["Nb", "1a", 0, 0, 0], ["W", "1b", 0, 0, 0.5], ["Mo", "2h", 0.5, 0.5, 0.255]], "relaxed_in": "r²SCAN", "starting_structure": "a calculated one from the Open Quantum Materials Database"}, "ground_state": {"method": "r²SCAN", "program": "dft", "energy_above_hull_meV_per_atom": 16, "magnetic_order": "none"}, "notes_on_the_results": {"notes": ["By Löwdin's projections, Nb's d orbitals hold 4.27 electrons, and dxy + dx²−y² − (dxz + dyz)/2 − dz² is +0.03, with z along the axis of Vzz. These counts move charge from anions to cations, so they compare only between sites with like neighbours, and to about 0.03 electron. A positive imbalance makes Vzz more positive, but uneven p orbitals, which aren't counted, often outweigh it.", "At W and Mo, a coarser mesh of k-points may change the gradient by up to a quarter, or by 0.04 × 10²¹ V/m² where it is small.", "The remaining notes are on the crystal's structure and ground state.", "The crystal lies 16 meV per atom above another structure of this formula, one from OQMD in space group Fm-3m."]}, "run_times": {"this_property": ["r²SCAN single point with electric field gradients (4 atoms, 15,000 k-points): 17 s on 16 vCPUs (Intel Xeon).", "r²SCAN single point with electric field gradients (4 atoms, 5,832 k-points): 35 s on 4 vCPUs (Intel Xeon).", "r²SCAN single point (4 atoms, 3,150 k-points): 26 s on 4 vCPUs (Intel Xeon).", "Together these used 8.6 vCPU-minutes."]}}